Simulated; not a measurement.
{"formula": "Hf3Mo2Zn", "space_group": "Cmmm", "property": "plasma frequency and Fermi velocity", "method": {"name": "r²SCAN", "program": "The DFT code and BoltzTraP2 26.3.1", "known_error": "In our tests on 28 metals, its plasma frequencies missed the measured ones by 13% in the median and were mostly too high, most of all in the magnets Fe and FeSn, at 1.7 and 2.6 times the measured."}, "notes": ["BoltzTraP2 interpolated the bands from 318 irreducible k-points. The sums over the Fermi surface are at 300 K, without spin–orbit coupling. The plasma frequency is Drude's, unscreened. All electrons are taken to have one mean free path λ, which isn't calculated. Correlations that make electrons heavier are left out."], "structure": {"cell": {"a": 4.667, "b": 13.699, "c": 3.398}, "sites": [["Hf", "2a", 0, 0, 0], ["Hf", "4i", 0, 0.3275, 0], ["Mo", "4j", 0, 0.1625, 0.5], ["Zn", "2c", 0.5, 0, 0.5]], "relaxed_in": "r²SCAN", "starting_structure": "a calculated one from the Alexandria database"}, "values": {"plasma_frequency_eV": 4.75, "rms_fermi_velocity_1e5_m_per_s": 4.35, "resistivity_times_mean_free_path_1e-16_ohm_m2": 10.0, "lowest_plasma_frequency_eV": 3.97, "highest_plasma_frequency_eV": 5.88, "resistivity_times_mean_free_path_along_best_axis_1e-16_ohm_m2": 6.43, "resistivity_times_mean_free_path_along_worst_axis_1e-16_ohm_m2": 14.6}, "ground_state": {"method": "r²SCAN", "program": "dft", "energy_above_hull_meV_per_atom": 81, "magnetic_order": "none"}, "notes_on_the_results": {"notes": ["The plasma frequency is 5.88 eV along c, 4.16 along b and 3.97 along a, with a root mean square of 4.75. On their own k-mesh, these sums have 0.82 states per eV and atom at the Fermi level.", "The resistivity times λ is 6.43 × 10⁻¹⁶ Ω m² along c, 13.2 along b and 14.6 along a, with a harmonic mean of 10.0."]}, "run_times": {"this_property": ["r²SCAN single point with band energies (6 atoms, 384 k-points, bands at 126 k-points): 18 s on 4 vCPUs (AMD EPYC).", "r²SCAN single point with band energies, 2 runs (6 atoms, 384 k-points): 9 s (bands at 318 k-points) and 12 s (bands at 320 k-points) on 16 vCPUs (AMD EPYC).", "BoltzTraP2, band interpolation and Boltzmann transport, 2 runs (6 atoms, 7 bands): 5 s (126 irreducible k-points) and 6 s (318 irreducible k-points) on 4 vCPUs (AMD EPYC).", "Together these used 7.5 vCPU-minutes."]}}